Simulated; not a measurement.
{"formula": "Ag2HgSnTe2Se2", "space_group": "C2", "property": "surface energy and band edges", "of": {"face": "(0 0 1)", "termination": "half a plane of Hg, with Te at 0.78 Å beneath it as cut"}, "method": {"name": "r²SCAN+rVV10 on a slab, with HSE06 for the band edges that are marked so", "program": "dft", "known_error": "In our tests on ten faces, ionisation energies were on average 0.4 eV off in HSE06 and 0.8 in r²SCAN, and up to 1.1 and 1.7 too low (MgO), and seven faces' affinities 0.3 and 0.4 eV off on average, and up to 0.9 and 1.2; the surface energy is untested."}, "notes": ["The cut leaves half of one plane on each side, and a face that ends in a whole plane can have very different values.", "The cut breaks 4.6 Ag–Te (2.75 Å), 2.3 Hg–Se (2.76 Å) and 2.3 Hg–Te (2.79 Å) bonds per nm², for the two new faces together.", "The slab is bare and stoichiometric. A learned potential (PET-OMat) chose its cut and starting positions, from which r²SCAN+rVV10 relaxed it, with its middle held. A reconstruction may have been missed.", "The remaining notes are on the crystal's structure and ground state.", "r²SCAN+rVV10 puts Cu's and Ag's filled d levels too high, so such a compound's gap is typically 0.6 to 1.1 eV too narrow, and can close.", "With spin–orbit coupling a gap in r²SCAN+rVV10 is usually too narrow, so it needn't be nearer the real one than the gap without."], "caution": "Some of these results are doubtful; see the notes after them.", "values": {"surface_energy_J_per_m2": 0.37, "ionisation_energy_eV": 5.14, "electron_affinity_eV": 5.02, "ionisation_energy_hse06_eV": 5.45, "electron_affinity_hse06_eV": 4.99, "gap_at_face_eV": 0.12, "tensile_surface_stress_averaged_over_directions_N_per_m": 0.3, "outer_atoms_move_out_from_slab_middle_A": {"Hg": -1.34}}, "structure": {"cell": {"a": 13.912, "b": 6.209, "c": 6.188, "beta": 115.49}, "sites": [["Ag", "4c", 0.248, 0, 0.2865], ["Hg", "2a", 0, 0.5561, 0], ["Sn", "2b", 0, 0.0571, 0.5], ["Te", "4c", 0.1367, 0.7865, 0.861], ["Se", "4c", 0.1193, 0.2726, 0.3583]], "relaxed_in": "r²SCAN+rVV10", "starting_structure": "a calculated one from the Open Quantum Materials Database", "slab": {"atoms": 64, "thickness_A": 22.3, "surface_cell": {"a": 6.21, "b": 13.91, "gamma": 90.0}}}, "ground_state": {"method": "r²SCAN+rVV10", "program": "dft", "energy_above_hull_meV_per_atom": 39, "magnetic_order": "none"}, "notes_on_the_results": {"notes": ["Relaxing moves Hg atoms by up to 1.4 Å, so the values are of a face that has rearranged, and may no longer end as it was cut.", "The values leave out spin–orbit coupling, which takes the crystal's gap from 0.12 to 0.00 eV, and can move both band edges. If it inverts the bands, the real face may have states that cross the gap.", "Another cut of this face gives 0.35 J/m², as the mean of its two sides.", "The remaining notes are on the crystal's structure and ground state.", "The crystal's relaxation moved far from the starting structure."]}, "run_times": {"this_property": ["The learned potential PET-OMat, first guess at the structure, which DFT may not use (8 atoms): 13 s on 4 vCPUs (Intel Xeon).", "The learned potential PET-OMat, screening and relaxations of candidate slabs, 3 runs (at most 128 atoms): from 67 s (1 face) to 4.1 min (15 faces) on 16 vCPUs, summing to 6.4 min.", "r²SCAN+rVV10 relaxation in a fixed cell, 11 runs (cell with vacuum): from 61 s (32 atoms, 16 k-points, 6 steps) to 8.5 min (64 atoms, 18 k-points, 8 steps) on 16 vCPUs (AMD EPYC), summing to 33 min.", "r²SCAN+rVV10 single point, 25 runs: from 26 s (16 atoms, 105 k-points) to 6.6 min (64 atoms, 40 k-points, cell with vacuum) on 16 vCPUs (AMD EPYC), summing to 57 min.", "r²SCAN+rVV10 single point, 2 runs: 38 s (8 atoms, 150 k-points) and 47 s (24 atoms, 9 k-points, cell with vacuum) on 4 vCPUs (AMD EPYC).", "r²SCAN+rVV10 single point with band energies, 4 runs (cell with vacuum): from 61 s (32 atoms, 25 k-points, bands at 16 k-points) to 4.0 min (64 atoms, 12 k-points, bands at 17 k-points) on 16 vCPUs (AMD EPYC), summing to 12 min.", "r²SCAN+rVV10 single point with band energies, 2 runs (8 atoms, bands at 1 k-point): 10 s (75 k-points) and 14 s (60 k-points) on 4 vCPUs (AMD EPYC).", "HSE06 single point with band energies, 2 runs (8 atoms, 60 k-points): 45 s (bands at 1 k-point) and 47 s (bands at 5 k-points) on 16 vCPUs (AMD EPYC).", "HSE06 single point, 2 runs: 2.2 min (8 atoms, 60 k-points) and 14 min (24 atoms, 9 k-points, cell with vacuum) on 16 vCPUs (AMD EPYC).", "HSE06 single point, 2 runs (48 atoms, 6 k-points, cell with vacuum): 56 min to 3.8 h each on 32 vCPUs (AMD EPYC).", "Together these used 185 vCPU-hours.", "These runs were for 5 cuts of its faces together."]}}